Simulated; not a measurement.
{"formula": "La2Zr2O7", "space_group": "Fd-3m", "property": "a calculation that gave no result", "of": {"calculation": "a search for hops corrected by DFT", "settings": {"ion": "O", "by": "vacancy", "directions": 1}}, "method": {"name": "a search for hops corrected by DFT, for the crystal as relaxed in r²SCAN", "program": "UPET 0.3.1, and the DFT code"}, "notes": ["The remaining notes are on the crystal's structure and ground state.", "The gap in r²SCAN is typically 20 to 30% too narrow, by our tests."], "caution": "Some of these results are doubtful; see the notes after them.", "structure": {"origin_choice": 2, "cell": {"a": 10.814}, "sites": [["La", "16c", 0, 0, 0], ["Zr", "16d", 0.5, 0.5, 0.5], ["O", "8a", 0.125, 0.125, 0.125], ["O", "48f", 0.4184, 0.125, 0.125]], "relaxed_in": "r²SCAN", "starting_structure": "a measured one from the Crystallography Open Database"}, "ground_state": {"method": "r²SCAN", "program": "dft", "energy_above_hull_meV_per_atom": 0, "magnetic_order": "none"}, "notes_on_the_results": {"notes": ["No barrier is given for O by vacancies, since one candidate hop's saddle wasn't reached or wasn't sought, and the learned potential's rough energy halfway along it leaves open that this hop gives a lower path. The search ran in the learned potential PET-MAD, in a supercell of 88 atoms that repeats every 10.8 Å, with the crystal's lattice held. The vacancy is made by removing O²⁻, against a uniform background charge. As the potential relaxes it in this supercell, without DFT, the vacancy is split, with one O between two empty sites, O2 and O2, that lie 3.16 Å apart (that O has 3 Zr at 2.04 to 2.27 Å and 4 O at 2.54 to 2.92 Å). It is 0.18 eV higher at O2 and 0.44 eV higher at O1. In r²SCAN, the split form on O2/O2 is the lowest, and O2 is 0.13 eV higher and O1 is 1.58 eV higher. Energies are counted from the vacancy's lowest form, and the potential's values, in the same supercell, are in brackets. Those, and the lengths of the hops, come from structures that the potential relaxed and DFT didn't. The vacancy's hop calculated in r²SCAN is one from the split form on O2/O2 to the split form on O2/O2, in which 3 atoms move together, by 2.78, 1.77 and 1.77 Å, with its saddle at 0.65 eV (0.69). The potential's own energies, on structures that it relaxed and DFT didn't, give 0.69 eV in this supercell. Taken as they stand, DFT's give a path in all three directions at 0.65 eV. That figure fails a check, so it may be far off, and doesn't count as a value. In the supercell the potential has 0.69 eV for the saddle that limits its own easiest path, and on the same structures, with no atom moved, a second potential, PET-OMat, has 0.67 eV.", "In hindsight, the atoms don't move in step in the hop whose moves are 2.78, 1.77 and 1.77 Å, though they're said to move together. At the top of its path, at least one of them has under a third of the fastest one's pace, for the length of its move.", "The remaining notes are on the crystal's structure and ground state.", "Learned potentials relaxed some other structures of this formula and put them higher, and DFT didn't calculate them, so one may still be lower."]}, "run_times": {"this_calculation": ["The learned potential PET-MAD, relaxations and nudged elastic bands for a vacancy's hops (87 atoms, at least 11 paths, minima and saddles relaxed again with 175 atoms): 15 min on 16 vCPUs (Intel Xeon).", "The learned potential PET-MAD, finite-difference Hessian to precondition DFT's steps, 4 runs (87 atoms): 64 to 70 s each on 4 vCPUs (Intel Xeon), summing to 4.5 min.", "r²SCAN single point, 9 runs (87 atoms, 1 k-point, charged cell): 42 to 53 s each on 4 vCPUs (AMD EPYC), summing to 6.8 min.", "Together these used 4.7 vCPU-hours."]}}